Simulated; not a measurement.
{"material": "amorphous Ge₅₀In₂₀Se₃₀", "family": "infrared chalcogenide glasses", "design": {"base": "Ge", "second": "In", "second_percent": 20, "third": "Se", "third_percent": 30, "fourth": null, "fourth_percent": 0}, "nominal_atomic_percent": {"Ge": 50.0, "In": 20.0, "Se": 30.0}, "method": "One cell of this glass, which learned potentials quenched from the melt and DFT then relaxed. One cell's values scatter about the glass's. The melts were cooled under a load, which was chosen to bring six trial glasses near their measured densities. So fast a quench leaves more disorder than a real glass has, and the composition may really crystallise or unmix. The cells were relaxed in r²SCAN+rVV10 at one k-point, without spin, first by VASP and then more tightly by our DFT code, which moved this cell's atoms by up to 0.69 Å. The density, the neighbours, the spectrum and HSE06's levels are our DFT code's, of the cells as it left them. The moduli, the formation energy and any dielectric constant are VASP's, of the cells as VASP had left them. A cell counts as relaxed if no force is over 0.15 eV/Å. A learned potential proposes how the ions follow a strain or a field, and directions in which it slides are pinned. That can leave one cell's modulus a fifth too high. The moduli are Voigt's averages, an upper bound. Neighbours are counted within 0.4 Å of the sum of their covalent radii but not across four-membered rings, and their means are over the atoms. The mean bond length averages each kind of bond's median. The formation energy is from the elements' crystals and molecules, whose runs had their own cutoff and k-meshes, with no correction. The electrons' responses are plain r²SCAN's. The spectrum is our DFT code's, of independent electrons on a 2×2×2 mesh, with the empty bands raised by HSE06's shift. Tauc's line is fitted where α is 100,000 to 400,000 per cm. The index is at 1550 nm, from that spectrum alone. The index leaves out the defects' absorption, below the Tauc gap or under 0.25 eV in r²SCAN. A nearly gapless cell's index can be a fifth from the others'. In plain r²SCAN this cell's gap is 0.53 eV at Γ, but 0.24 eV on the spectrum's mesh, so a gap at Γ overstates its band gap.", "check_against_measurements": {"summary": "Against measurements on chalcogenide films and glasses, this method's mean error, and its root-mean-square error in a change, were: density 3% low and 4% (32 cases, and 1 with no value); Young's modulus 14% low and 20% (32 cases); index 7% high and 11% (18 cases); dielectric constant κ 4% high and 24% (8 cases, and 2 with no value); Tauc gap 22% low and 29% (27 cases). Over amorphous materials of all sorts, they were 1% high and 2% for 50 bond lengths, and 1% high and 13% for 53 coordination numbers. Between like materials the Tauc gap did no better than predicting no change. There were too few cases to judge dielectric constant κ. No formation energy or thermal conductivity was compared. The check didn't have our DFT code's relaxation, spectra and levels, so the errors with those are untested.", "properties": {"density": {"bar": "met", "least_change_taken_as_resolved": "10%"}, "Young's modulus": {"bar": "missed, with an error in a change of 20%, against a bar of 13% and 44% for predicting no change", "least_change_taken_as_resolved": "22%"}, "refractive index": {"bar": "missed, with an error in a change of 11%, against a bar of 3.5% and 22% for predicting no change", "least_change_taken_as_resolved": "13%"}, "mean bond length": {"bar": "missed, with an error in a change of 2.7% among films, against a bar of 2% and 22% for predicting no change", "least_change_taken_as_resolved": "4%"}, "mean coordination number": {"bar": "missed, with an error in a change of 13% (15% among films), against a bar of 10% and 69% for predicting no change", "least_change_taken_as_resolved": "17%"}}, "failed": {"Tauc gap, between like materials": "an error in a change of 29%, against a bar of 9% and 24% for predicting no change"}}, "atoms_in_the_cell": {"Ge": 50, "In": 20, "Se": 30}, "density_g_per_cm3": 5.476, "youngs_modulus_gpa": null, "mean_coordination": 3.62, "mean_bond_length_angstrom": 2.581, "formation_energy_ev_per_atom": -0.145, "refractive_index": null, "tauc_gap_ev": 0.533, "bulk_modulus_gpa": null, "shear_modulus_gpa": null, "hse06_gap_between_levels_at_gamma_ev": 0.742, "failures": ["It gave no response to a field. As VASP had left it, its gap in r²SCAN is under 0.25 eV on the spectrum's finer mesh, which is too narrow for a finite field, and its response is left out."], "structure_from_the_learned_potential": {"cubic_cell_side_angstrom": 13.662, "positions_angstrom": {"Ge": [[1.991, 11.183, 6.835], [8.878, 13.17, 7.149], [11.625, 1.499, 0.977], [7.864, 12.487, 11.681], [10.46, 9.323, 2.924], [11.823, 3.049, 2.838], [8.624, 4.474, 10.629], [5.086, 3.537, 6.494], [13.163, 7.451, 6.06], [13.059, 7.059, 10.873], [1.925, 11.241, 1.616], [6.43, 2.578, 2.045], [1.757, 9.879, 3.585], [7.571, 2.196, 13.484], [10.258, 11.108, 6.554], [3.483, 6.904, 5.062], [6.343, 0.722, 11.857], [6.424, 13.456, 7.752], [5.563, 1.159, 5.866], [10.021, 0.668, 9.08], [7.141, 1.17, 3.958], [9.987, 1.95, 12.885], [4.199, 1.733, 1.301], [8.55, 2.629, 9.014], [1.77, 3.051, 4.524], [10.02, 13.562, 11.414], [2.189, 7.546, 3.086], [1.068, 5.301, 10.343], [3.542, 10.872, 4.955], [6.38, 1.577, 9.472], [9.225, 1.253, 5.353], [4.723, 3.387, 8.976], [5.582, 4.872, 2.795], [5.159, 8.982, 5.211], [4.216, 0.194, 12.986], [4.171, 13.262, 4.455], [2.634, 1.109, 3.154], [0.299, 4.208, 2.904], [0.79, 13.345, 2.279], [13.647, 6.545, 3.659], [11.582, 1.498, 4.719], [3.358, 5.841, 11.11], [3.852, 4.471, 4.616], [6.866, 4.239, 12.328], [4.493, 3.754, 11.683], [8.911, 3.391, 6.689], [11.744, 10.799, 4.559], [12.353, 13.061, 3.691], [7.079, 4.96, 6.27], [0.159, 9.83, 5.506]], "In": [[11.345, 7.364, 8.587], [7.577, 9.48, 3.821], [1.196, 4.01, 8.052], [10.389, 9.798, 10.325], [1.643, 10.722, 11.32], [7.395, 7.164, 7.732], [2.526, 1.493, 11.284], [9.983, 5.867, 0.453], [1.031, 4.6, 0.402], [13.486, 13.147, 8.303], [7.472, 8.681, 13.014], [10.281, 6.633, 4.466], [4.584, 11.626, 0.895], [2.825, 8.713, 8.118], [12.85, 2.893, 6.499], [10.471, 10.837, 0.657], [4.297, 6.942, 1.552], [0.392, 7.411, 13.46], [5.438, 8.77, 11.173], [4.378, 11.697, 8.252]], "Se": [[0.636, 8.891, 9.79], [0.085, 0.731, 0.24], [1.111, 13.438, 6.117], [0.497, 10.157, 13.605], [5.788, 9.175, 1.55], [9.575, 8.712, 6.735], [3.634, 3.992, 0.494], [11.936, 11.043, 8.258], [10.084, 8.248, 12.933], [10.531, 13.305, 2.023], [4.618, 6.978, 9.387], [9.811, 4.289, 2.576], [12.184, 1.683, 8.893], [6.216, 12.665, 3.165], [1.717, 6.513, 6.792], [7.839, 11.384, 0.114], [0.783, 13.087, 10.714], [7.258, 6.105, 4.161], [7.289, 5.994, 0.239], [3.365, 7.628, 12.751], [10.664, 4.188, 12.01], [5.992, 9.427, 7.434], [8.789, 6.744, 9.949], [2.827, 1.899, 8.641], [12.183, 7.505, 1.914], [0.532, 3.377, 11.748], [7.864, 10.921, 9.921], [10.863, 4.813, 6.732], [11.51, 11.79, 12.033], [4.207, 11.091, 10.954]]}}, "structure_relaxed_by_dft": {"cubic_cell_side_angstrom": 13.601, "positions_angstrom": {"Ge": [[1.689, 10.634, 6.426], [8.856, 13.218, 7.16], [11.576, 1.617, 1.028], [7.857, 12.488, 11.615], [10.036, 9.388, 3.025], [11.762, 3.058, 2.95], [8.56, 4.479, 10.639], [4.92, 3.552, 6.464], [13.1, 7.227, 5.835], [13.153, 6.704, 10.62], [1.72, 11.122, 1.351], [6.516, 2.562, 2.104], [1.746, 9.781, 3.334], [7.577, 2.178, 13.452], [10.218, 11.14, 6.614], [3.577, 6.931, 4.903], [6.331, 0.771, 11.786], [6.404, 13.21, 7.789], [5.584, 1.147, 5.965], [10.008, 0.777, 9.059], [7.183, 1.223, 4.083], [9.982, 2.018, 12.848], [4.273, 1.678, 1.457], [8.443, 2.657, 9.027], [2.012, 3.041, 4.513], [9.998, 0.005, 11.375], [2.239, 7.439, 2.915], [1.233, 5.007, 9.866], [3.498, 10.742, 4.772], [6.31, 1.554, 9.392], [9.28, 1.331, 5.41], [4.625, 3.376, 8.98], [5.761, 4.925, 2.721], [5.198, 8.981, 5.057], [4.303, 0.249, 13.067], [4.265, 13.117, 4.518], [2.694, 0.95, 3.253], [0.377, 4.032, 2.924], [0.758, 13.262, 2.253], [0.107, 6.363, 3.504], [11.642, 1.544, 4.842], [3.34, 5.681, 10.998], [3.993, 4.514, 4.411], [6.858, 4.264, 12.379], [4.486, 3.664, 11.782], [8.792, 3.451, 6.743], [11.471, 10.809, 4.49], [12.238, 13.036, 3.656], [6.963, 4.986, 6.281], [13.527, 9.564, 5.013]], "In": [[10.992, 7.528, 9.044], [7.388, 10.033, 3.716], [1.626, 3.88, 7.331], [10.433, 10.002, 10.388], [1.457, 10.414, 11.275], [7.255, 7.244, 7.686], [2.582, 1.336, 11.336], [10.137, 5.868, 0.519], [0.974, 4.205, 0.343], [13.381, 13.231, 8.361], [7.523, 8.773, 12.997], [10.337, 6.648, 4.452], [4.209, 11.319, 0.302], [3.019, 8.93, 8.168], [12.6, 3.218, 6.691], [10.387, 10.769, 0.722], [4.396, 6.879, 1.484], [0.392, 6.981, 13.28], [5.422, 8.549, 11.276], [3.701, 12.361, 8.383]], "Se": [[0.66, 8.658, 9.564], [0.148, 0.926, 0.291], [1.311, 13.023, 6.318], [0.231, 9.848, 13.485], [5.619, 9.306, 1.488], [9.492, 8.761, 6.823], [3.617, 3.896, 0.626], [11.951, 11.081, 8.271], [10.135, 8.331, 12.854], [10.454, 13.346, 2.003], [4.595, 6.929, 9.347], [9.744, 4.284, 2.65], [12.181, 1.827, 8.996], [6.283, 12.71, 3.114], [1.901, 6.798, 6.711], [7.811, 11.438, 0.132], [0.912, 12.868, 10.66], [7.287, 6.166, 4.184], [7.446, 6.04, 0.297], [3.319, 7.46, 12.705], [10.681, 4.222, 11.913], [5.717, 9.424, 7.413], [8.51, 6.787, 10.019], [2.868, 1.671, 8.688], [12.213, 7.269, 1.789], [0.639, 3.202, 11.47], [7.918, 10.855, 9.908], [10.64, 4.963, 7.019], [11.497, 11.86, 12.085], [4.064, 10.819, 11.179]]}}, "structure_as_vasp_had_left_it": {"cubic_cell_side_angstrom": 13.603, "positions_angstrom": {"Ge": [[1.946, 11.047, 6.671], [8.768, 13.163, 7.127], [11.578, 1.564, 1.02], [7.845, 12.425, 11.689], [10.444, 9.24, 2.868], [11.738, 3.031, 2.947], [8.555, 4.48, 10.599], [4.934, 3.548, 6.453], [13.096, 7.393, 6.047], [13.125, 6.749, 10.59], [1.747, 11.122, 1.441], [6.472, 2.613, 2.092], [1.787, 9.865, 3.501], [7.552, 2.181, 13.453], [10.2, 11.126, 6.507], [3.504, 6.903, 5.047], [6.321, 0.727, 11.817], [6.297, 13.241, 7.788], [5.553, 1.154, 5.925], [9.924, 0.729, 9.037], [7.141, 1.235, 4.029], [9.963, 1.98, 12.848], [4.251, 1.699, 1.434], [8.412, 2.653, 8.983], [1.967, 3.047, 4.517], [9.956, 13.572, 11.356], [2.199, 7.511, 3.056], [1.197, 5.004, 9.873], [3.574, 10.828, 4.875], [6.284, 1.548, 9.419], [9.198, 1.291, 5.37], [4.615, 3.384, 8.971], [5.668, 4.968, 2.689], [5.146, 8.95, 5.208], [4.265, 0.236, 13.067], [4.327, 13.146, 4.427], [2.694, 0.987, 3.243], [0.298, 4.133, 3.006], [0.788, 13.29, 2.241], [0.024, 6.486, 3.652], [11.555, 1.488, 4.817], [3.312, 5.713, 10.997], [3.949, 4.524, 4.435], [6.839, 4.254, 12.335], [4.454, 3.69, 11.765], [8.765, 3.437, 6.68], [11.689, 10.744, 4.512], [12.32, 13.016, 3.683], [6.954, 5.007, 6.258], [0.163, 9.734, 5.397]], "In": [[11.137, 7.463, 8.739], [7.594, 9.412, 3.926], [1.532, 3.768, 7.31], [10.397, 9.867, 10.302], [1.444, 10.403, 11.277], [7.259, 7.226, 7.721], [2.553, 1.425, 11.37], [10.073, 5.852, 0.455], [0.945, 4.332, 0.413], [13.308, 13.244, 8.258], [7.525, 8.753, 13.034], [10.284, 6.592, 4.467], [4.22, 11.309, 0.327], [3.076, 8.8, 8.045], [12.573, 3.046, 6.693], [10.604, 10.753, 0.6], [4.308, 6.984, 1.516], [0.412, 7.086, 13.241], [5.503, 8.606, 11.213], [3.61, 12.417, 8.537]], "Se": [[0.669, 8.664, 9.546], [0.16, 0.919, 0.266], [1.045, 13.347, 6.077], [0.223, 9.913, 13.539], [5.645, 9.324, 1.551], [9.458, 8.746, 6.697], [3.595, 3.929, 0.626], [11.884, 11.066, 8.217], [10.173, 8.252, 12.79], [10.502, 13.272, 2.001], [4.669, 6.881, 9.359], [9.743, 4.292, 2.614], [12.092, 1.802, 9.053], [6.338, 12.732, 3.074], [1.763, 6.559, 6.792], [7.935, 11.366, 0.206], [1.049, 12.852, 10.472], [7.291, 6.179, 4.137], [7.382, 6.034, 0.278], [3.313, 7.529, 12.677], [10.663, 4.179, 11.893], [5.887, 9.49, 7.494], [8.646, 6.776, 9.967], [2.844, 1.691, 8.671], [12.194, 7.347, 1.854], [0.582, 3.261, 11.542], [7.858, 10.831, 9.943], [10.658, 4.925, 6.898], [11.545, 11.869, 11.919], [4.06, 10.848, 11.124]]}}, "electronic_dielectric_constant": null, "notes_on_the_results": {"why_null": "Values of refractive_index that aren't known to be sound are left out. Values of youngs_modulus_gpa, bulk_modulus_gpa and shear_modulus_gpa that aren't known to be sound are left out."}, "run_times": ["melt and quench on a learned NEP in LAMMPS, and an anneal on PET-MAD-S 1.6, 6 runs (100 atoms): 832 to 1,537 s each on 4 vCPUs (AMD EPYC, Intel Xeon).", "r²SCAN+rVV10 relaxation in our DFT code, 6 runs (100 atoms): 102 to 309 s each on 8 vCPUs (AMD EPYC).", "r²SCAN optical spectrum and HSE06 levels in our DFT code, 6 runs (100 atoms): 98 to 132 s each on 16 vCPUs (AMD EPYC)."]}